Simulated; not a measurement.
{"material": "amorphous Zr₀.₈Si₀.₂O₂ on GaN", "family": "amorphous insulators on GaN and silicon carbide", "design": {"channel": "GaN", "host": "Zr", "guest": "Si", "share": 0.2, "nitrogen": 0}, "what": "one periodic stack of amorphous Zr₀.₈Si₀.₂O₂ and GaN(0001), with two interfaces", "formula": "Ga120Zr28H18N120O79Si7", "method": "Quenched from the melt with the learned potential PET-MAD, and partly relaxed in r²SCAN with the channel's inner planes held. The barriers use this stack's line-up, HSE06 edges for the channel, and dielectric-dependent PBE0 edges for the vibrating glass. The channel is two mirrored halves, whose backs are capped with hydrogen and face each other across a gap.", "check_against_measurements": {"summary": "Barriers for holes were compared with 18 photoemission values from three groups, mostly of simple oxides on GaN. A change of insulator within one group's values was 0.63 eV off, against 1.03 eV for predicting no change, but among the metal oxides alone it was hardly better than predicting no change. Barriers for electrons failed the same check (1.6 eV off, no better than no change), and oxynitrides, the interface's own dipole and the other properties are unchecked.", "properties": {"barrier for holes": {"bar": "missed, with an error in a change of 0.63 eV, where 0.5 was allowed and predicting no change gives 1.03", "least_change_taken_as_resolved": "0.65 eV"}}, "failed": {"barrier for electrons": "an error in a change of 1.63 eV, against a bar of 0.50 and 1.60 for predicting no change"}}, "known_limit": "Against 12 measured cases on GaN and SiC, ten of this method's conduction edges were within about 0.8 eV, as often high as low. MgO's was about 3 eV too low, and that of an oxide of Al and Ti 1.5 eV too high. So a change in the barrier for electrons between insulators was no better than predicting none.", "caveats": ["By our own rule, a cell is partly crystallised if its cations' strongest Bragg peak is over half a perfect crystal's. Glassy ones have 0.15 to 0.4 of it, and some lie between.", "The hybrid's gaps of these glasses can miss those of real films by about 2 eV either way. Silica's is 9.9 eV against a measured 8.9 (Afanas'ev and Stesmans, 2000), and MgO's barriers on GaN are 2.3 eV for holes and 0.1 for electrons, against a measured 1.2 and 2.8 (Supardan and colleagues, 2019)."], "against_photoemission": "This very pair wasn't compared. In the check's ZrO₂ on GaN, the insulator's conduction edge over the channel's valence edge is 0.32 eV below one group's measured value, and the barrier for holes is 0.75 eV above one group's measured value. This design may miss by another amount.", "quench_ps": 13.8, "partly_crystallised": false, "strongest_bragg_peak_of_the_cations": 0.344, "barriers_ev": {"electrons": 1.668, "holes": 1.282}, "r2scan_gap_at_one_k_point_ev": 2.031, "largest_force_left_ev_angstrom": 0.058, "structure_from_learned_potential": {"lattice_angstrom": [[9.567, 5.524, 0.0], [-9.567, 5.524, 0.0], [0.0, 0.0, 45.132]], "sites_fractional": [["Ga", 0.9984, 0.497, 0.6208], ["Ga", 0.1696, 0.8341, 0.6209], ["Ga", 0.9997, 0.9942, 0.6218], ["Ga", 0.1668, 0.3349, 0.6225], ["Ga", 0.3345, 0.6709, 0.6229], ["Ga", 0.3309, 0.1702, 0.6244], ["Ga", 0.5028, 0.5033, 0.6235], ["Ga", 0.6666, 0.8334, 0.6223], ["Ga", 0.4997, 0.0029, 0.6216], ["Ga", 0.6637, 0.3332, 0.6202], ["Ga", 0.8346, 0.6657, 0.622], ["Ga", 0.8322, 0.1651, 0.6213], ["N", 0.1678, 0.6663, 0.6074], ["N", 0.3337, 0.0051, 0.6081], ["N", 0.1632, 0.1656, 0.6084], ["N", 0.3365, 0.5043, 0.6086], ["N", 0.5001, 0.8356, 0.6081], ["N", 0.4967, 0.3349, 0.608], ["N", 0.6691, 0.668, 0.6079], ["N", 0.8338, 0.9987, 0.6078], ["N", 0.6666, 0.1672, 0.6072], ["N", 0.8325, 0.499, 0.6072], ["N", 0.0011, 0.8298, 0.6071], ["N", 0.9988, 0.3297, 0.6072], ["Ga", 0.1674, 0.6666, 0.5643], ["Ga", 0.3335, 0.0014, 0.5646], ["Ga", 0.1663, 0.1665, 0.5649], ["Ga", 0.3342, 0.5008, 0.565], ["Ga", 0.4999, 0.8334, 0.5646], ["Ga", 0.4987, 0.3334, 0.5647], ["Ga", 0.6668, 0.6666, 0.5646], ["Ga", 0.8335, 0.9996, 0.5645], ["Ga", 0.6668, 0.1667, 0.564], ["Ga", 0.8335, 0.5003, 0.5641], ["Ga", 0.0, 0.8327, 0.5641], ["Ga", 0.0001, 0.3324, 0.5642], ["N", 0.0, 0.5, 0.55], ["N", 0.1667, 0.8333, 0.55], ["N", 0.0, 0.0, 0.55], ["N", 0.1667, 0.3333, 0.55], ["N", 0.3333, 0.6667, 0.55], ["N", 0.3333, 0.1667, 0.55], ["N", 0.5, 0.5, 0.55], ["N", 0.6667, 0.8333, 0.55], ["N", 0.5, 0.0, 0.55], ["N", 0.6667, 0.3333, 0.55], ["N", 0.8333, 0.6667, 0.55], ["N", 0.8333, 0.1667, 0.55], ["Ga", 0.0, 0.5, 0.5066], ["Ga", 0.1667, 0.8333, 0.5066], ["Ga", 0.0, 0.0, 0.5066], ["Ga", 0.1667, 0.3333, 0.5066], ["Ga", 0.3333, 0.6667, 0.5066], ["Ga", 0.3333, 0.1667, 0.5066], ["Ga", 0.5, 0.5, 0.5066], ["Ga", 0.6667, 0.8333, 0.5066], ["Ga", 0.5, 0.0, 0.5066], ["Ga", 0.6667, 0.3333, 0.5066], ["Ga", 0.8333, 0.6667, 0.5066], ["Ga", 0.8333, 0.1667, 0.5066], ["N", 0.1667, 0.6667, 0.4924], ["N", 0.3333, 1.0, 0.4924], ["N", 0.1667, 0.1667, 0.4924], ["N", 0.3333, 0.5, 0.4924], ["N", 0.5, 0.8333, 0.4924], ["N", 0.5, 0.3333, 0.4924], ["N", 0.6667, 0.6667, 0.4924], ["N", 0.8333, 1.0, 0.4924], ["N", 0.6667, 0.1667, 0.4924], ["N", 0.8333, 0.5, 0.4924], ["N", 0.0, 0.8333, 0.4924], ["N", 1.0, 0.3333, 0.4924], ["Ga", 0.1667, 0.6667, 0.449], ["Ga", 0.3333, 1.0, 0.449], ["Ga", 0.1667, 0.1667, 0.449], ["Ga", 0.3333, 0.5, 0.449], ["Ga", 0.5, 0.8333, 0.449], ["Ga", 0.5, 0.3333, 0.449], ["Ga", 0.6667, 0.6667, 0.449], ["Ga", 0.8333, 1.0, 0.449], ["Ga", 0.6667, 0.1667, 0.449], ["Ga", 0.8333, 0.5, 0.449], ["Ga", 0.0, 0.8333, 0.449], ["Ga", 1.0, 0.3333, 0.449], ["N", 0.0, 0.5, 0.4349], ["N", 0.1667, 0.8333, 0.4349], ["N", 0.0, 0.0, 0.4349], ["N", 0.1667, 0.3333, 0.4349], ["N", 0.3333, 0.6667, 0.4349], ["N", 0.3333, 0.1667, 0.4349], ["N", 0.5, 0.5, 0.4349], ["N", 0.6667, 0.8333, 0.4349], ["N", 0.5, 0.0, 0.4349], ["N", 0.6667, 0.3333, 0.4349], ["N", 0.8333, 0.6667, 0.4349], ["N", 0.8333, 0.1667, 0.4349], ["Ga", 0.0, 0.5, 0.3915], ["Ga", 0.1667, 0.8333, 0.3915], ["Ga", 0.0, 0.0, 0.3915], ["Ga", 0.1667, 0.3333, 0.3915], ["Ga", 0.3333, 0.6667, 0.3915], ["Ga", 0.3333, 0.1667, 0.3915], ["Ga", 0.5, 0.5, 0.3915], ["Ga", 0.6667, 0.8333, 0.3915], ["Ga", 0.5, 0.0, 0.3915], ["Ga", 0.6667, 0.3333, 0.3915], ["Ga", 0.8333, 0.6667, 0.3915], ["Ga", 0.8333, 0.1667, 0.3915], ["N", 0.1667, 0.6667, 0.3773], ["N", 0.3333, 1.0, 0.3773], ["N", 0.1667, 0.1667, 0.3773], ["N", 0.3333, 0.5, 0.3773], ["N", 0.5, 0.8333, 0.3773], ["N", 0.5, 0.3333, 0.3773], ["N", 0.6667, 0.6667, 0.3773], ["N", 0.8333, 1.0, 0.3773], ["N", 0.6667, 0.1667, 0.3773], ["N", 0.8333, 0.5, 0.3773], ["N", 0.0, 0.8333, 0.3773], ["N", 1.0, 0.3333, 0.3773], ["H", 0.3333, 1.0, 0.3547], ["H", 0.1667, 0.1667, 0.3547], ["H", 0.3333, 0.5, 0.3547], ["H", 0.5, 0.8333, 0.3547], ["H", 0.6667, 0.6667, 0.3547], ["H", 0.6667, 0.1667, 0.3547], ["H", 0.8333, 0.5, 0.3547], ["H", 0.0, 0.8333, 0.3547], ["H", 1.0, 0.3333, 0.3547], ["Ga", 0.0041, 0.5001, 0.9996], ["Ga", 0.17, 0.8304, 0.9971], ["Ga", 0.0029, 0.0014, 0.0005], ["Ga", 0.1663, 0.3354, 0.0012], ["Ga", 0.3392, 0.6665, 0.9991], ["Ga", 0.3354, 0.1725, 0.9985], ["Ga", 0.5012, 0.4979, 0.0023], ["Ga", 0.6702, 0.8342, 0.0], ["Ga", 0.5018, 0.001, 0.9994], ["Ga", 0.6666, 0.3302, 0.0006], ["Ga", 0.8358, 0.6661, 0.007], ["Ga", 0.8362, 0.1688, 0.0018], ["N", 0.1721, 0.6659, 0.0138], ["N", 0.3333, 0.0022, 0.012], ["N", 0.1691, 0.1684, 0.0148], ["N", 0.336, 0.5011, 0.0145], ["N", 0.5023, 0.8329, 0.0139], ["N", 0.5017, 0.3327, 0.0152], ["N", 0.6694, 0.6678, 0.015], ["N", 0.8353, 0.9991, 0.0145], ["N", 0.6671, 0.1661, 0.015], ["N", 0.8353, 0.4987, 0.0141], ["N", 0.0042, 0.8329, 0.0137], ["N", 0.0004, 0.3349, 0.0156], ["Ga", 0.1677, 0.6667, 0.0569], ["Ga", 0.3334, 0.0007, 0.0562], ["Ga", 0.1679, 0.1674, 0.0575], ["Ga", 0.333, 0.5005, 0.0577], ["Ga", 0.4997, 0.8331, 0.0572], ["Ga", 0.4996, 0.3324, 0.0578], ["Ga", 0.666, 0.6673, 0.0586], ["Ga", 0.8337, 1.0, 0.0576], ["Ga", 0.6663, 0.166, 0.0577], ["Ga", 0.8337, 0.4979, 0.0581], ["Ga", 0.0029, 0.8352, 0.0579], ["Ga", 0.0001, 0.3336, 0.058], ["N", 0.0, 0.5, 0.0717], ["N", 0.1667, 0.8333, 0.0717], ["N", 0.0, 0.0, 0.0717], ["N", 0.1667, 0.3333, 0.0717], ["N", 0.3333, 0.6667, 0.0717], ["N", 0.3333, 0.1667, 0.0717], ["N", 0.5, 0.5, 0.0717], ["N", 0.6667, 0.8333, 0.0717], ["N", 0.5, 0.0, 0.0717], ["N", 0.6667, 0.3333, 0.0717], ["N", 0.8333, 0.6667, 0.0717], ["N", 0.8333, 0.1667, 0.0717], ["Ga", 0.0, 0.5, 0.1151], ["Ga", 0.1667, 0.8333, 0.1151], ["Ga", 0.0, 0.0, 0.1151], ["Ga", 0.1667, 0.3333, 0.1151], ["Ga", 0.3333, 0.6667, 0.1151], ["Ga", 0.3333, 0.1667, 0.1151], ["Ga", 0.5, 0.5, 0.1151], ["Ga", 0.6667, 0.8333, 0.1151], ["Ga", 0.5, 0.0, 0.1151], ["Ga", 0.6667, 0.3333, 0.1151], ["Ga", 0.8333, 0.6667, 0.1151], ["Ga", 0.8333, 0.1667, 0.1151], ["N", 0.1667, 0.6667, 0.1293], ["N", 0.3333, 1.0, 0.1293], ["N", 0.1667, 0.1667, 0.1293], ["N", 0.3333, 0.5, 0.1293], ["N", 0.5, 0.8333, 0.1293], ["N", 0.5, 0.3333, 0.1293], ["N", 0.6667, 0.6667, 0.1293], ["N", 0.8333, 1.0, 0.1293], ["N", 0.6667, 0.1667, 0.1293], ["N", 0.8333, 0.5, 0.1293], ["N", 0.0, 0.8333, 0.1293], ["N", 1.0, 0.3333, 0.1293], ["Ga", 0.1667, 0.6667, 0.1726], ["Ga", 0.3333, 1.0, 0.1726], ["Ga", 0.1667, 0.1667, 0.1726], ["Ga", 0.3333, 0.5, 0.1726], ["Ga", 0.5, 0.8333, 0.1726], ["Ga", 0.5, 0.3333, 0.1726], ["Ga", 0.6667, 0.6667, 0.1726], ["Ga", 0.8333, 1.0, 0.1726], ["Ga", 0.6667, 0.1667, 0.1726], ["Ga", 0.8333, 0.5, 0.1726], ["Ga", 0.0, 0.8333, 0.1726], ["Ga", 1.0, 0.3333, 0.1726], ["N", 0.0, 0.5, 0.1868], ["N", 0.1667, 0.8333, 0.1868], ["N", 0.0, 0.0, 0.1868], ["N", 0.1667, 0.3333, 0.1868], ["N", 0.3333, 0.6667, 0.1868], ["N", 0.3333, 0.1667, 0.1868], ["N", 0.5, 0.5, 0.1868], ["N", 0.6667, 0.8333, 0.1868], ["N", 0.5, 0.0, 0.1868], ["N", 0.6667, 0.3333, 0.1868], ["N", 0.8333, 0.6667, 0.1868], ["N", 0.8333, 0.1667, 0.1868], ["Ga", 0.0, 0.5, 0.2302], ["Ga", 0.1667, 0.8333, 0.2302], ["Ga", 0.0, 0.0, 0.2302], ["Ga", 0.1667, 0.3333, 0.2302], ["Ga", 0.3333, 0.6667, 0.2302], ["Ga", 0.3333, 0.1667, 0.2302], ["Ga", 0.5, 0.5, 0.2302], ["Ga", 0.6667, 0.8333, 0.2302], ["Ga", 0.5, 0.0, 0.2302], ["Ga", 0.6667, 0.3333, 0.2302], ["Ga", 0.8333, 0.6667, 0.2302], ["Ga", 0.8333, 0.1667, 0.2302], ["N", 0.1667, 0.6667, 0.2444], ["N", 0.3333, 1.0, 0.2444], ["N", 0.1667, 0.1667, 0.2444], ["N", 0.3333, 0.5, 0.2444], ["N", 0.5, 0.8333, 0.2444], ["N", 0.5, 0.3333, 0.2444], ["N", 0.6667, 0.6667, 0.2444], ["N", 0.8333, 1.0, 0.2444], ["N", 0.6667, 0.1667, 0.2444], ["N", 0.8333, 0.5, 0.2444], ["N", 0.0, 0.8333, 0.2444], ["N", 1.0, 0.3333, 0.2444], ["H", 0.3333, 1.0, 0.267], ["H", 0.1667, 0.1667, 0.267], ["H", 0.3333, 0.5, 0.267], ["H", 0.5, 0.8333, 0.267], ["H", 0.6667, 0.6667, 0.267], ["H", 0.6667, 0.1667, 0.267], ["H", 0.8333, 0.5, 0.267], ["H", 0.0, 0.8333, 0.267], ["H", 1.0, 0.3333, 0.267], ["Zr", 0.5317, 0.363, 0.9346], ["O", 0.4513, 0.2213, 0.9006], ["O", 0.6517, 0.3263, 0.6613], ["O", 0.0376, 0.1778, 0.7015], ["Zr", 0.0051, 0.1597, 0.8708], ["O", 0.0106, 0.4808, 0.6604], ["O", 0.4403, 0.8013, 0.7178], ["O", 0.8362, 0.8652, 0.8154], ["Zr", 0.674, 0.0085, 0.937], ["Zr", 0.5166, 0.6854, 0.6933], ["Zr", 0.1339, 0.7897, 0.8625], ["O", 0.013, 0.6106, 0.7755], ["O", 0.0445, 0.7636, 0.8236], ["Si", 0.76, 0.8507, 0.8477], ["Zr", 0.9394, 0.5106, 0.7373], ["O", 0.2032, 0.892, 0.7753], ["O", 0.635, 0.8253, 0.7706], ["O", 0.56, 0.8307, 0.9066], ["Zr", 0.6781, 0.4901, 0.6899], ["O", 0.0532, 0.4168, 0.7253], ["O", 0.6169, 0.6077, 0.7202], ["O", 0.1021, 0.4871, 0.9088], ["O", 0.9155, 0.1188, 0.8225], ["O", 0.3027, 0.7981, 0.8382], ["Zr", 0.7699, 0.7651, 0.7469], ["O", 0.9883, 0.19, 0.9142], ["O", 0.1891, 0.1685, 0.8937], ["O", 0.2749, 0.7795, 0.8954], ["O", 0.1909, 0.3688, 0.6626], ["O", 0.3571, 0.6573, 0.9559], ["O", 0.6486, 0.3291, 0.9606], ["O", 0.8041, 0.1368, 0.6627], ["Zr", 0.2803, 0.2935, 0.6954], ["O", 0.788, 0.1238, 0.7215], ["O", 0.9001, 0.3081, 0.7735], ["O", 0.1967, 0.1987, 0.7399], ["O", 0.1795, 0.8364, 0.6621], ["O", 0.6817, 0.444, 0.8655], ["O", 0.3978, 0.6442, 0.8535], ["Zr", 0.5543, 0.4082, 0.7567], ["O", 0.7037, 0.8663, 0.7169], ["Zr", 0.8589, 0.006, 0.6874], ["Zr", 0.556, 0.6921, 0.8057], ["Zr", 0.5098, 0.4824, 0.861], ["O", 0.9527, 0.8116, 0.7712], ["O", 0.9123, 0.2789, 0.8636], ["O", 0.6678, 0.826, 0.9587], ["Zr", 0.1298, 0.9923, 0.7497], ["O", 0.8128, 0.4091, 0.9043], ["O", 0.3332, 0.4993, 0.7073], ["O", 0.134, 0.3256, 0.7855], ["Zr", 0.2671, 0.2801, 0.8088], ["O", 0.6351, 0.0967, 0.7769], ["O", 0.8496, 0.6293, 0.722], ["Zr", 0.6128, 0.9668, 0.7429], ["O", 0.8676, 0.9475, 0.8725], ["O", 0.7308, 0.1576, 0.9069], ["O", 0.1686, 0.7927, 0.9582], ["Zr", 0.1443, 0.1794, 0.939], ["O", 0.4427, 0.4803, 0.8192], ["Si", 0.3174, 0.1549, 0.8782], ["Zr", 0.7139, 0.2515, 0.8677], ["O", 0.1124, 0.068, 0.8024], ["O", 0.7011, 0.5652, 0.9168], ["O", 0.0265, 0.0109, 0.9607], ["O", 0.6702, 0.6792, 0.8507], ["O", 0.0949, 0.6592, 0.7087], ["O", 0.4977, 0.0174, 0.6628], ["O", 0.972, 0.9464, 0.662], ["Zr", 0.4687, 0.8608, 0.8691], ["O", 0.3114, 0.1904, 0.6642], ["O", 0.9531, 0.8997, 0.7186], ["O", 0.3409, 0.222, 0.958], ["O", 0.7633, 0.3721, 0.7113], ["O", 0.2103, 0.942, 0.7145], ["O", 0.4874, 0.3431, 0.7146], ["Zr", 0.5207, 0.6566, 0.9325], ["O", 0.9187, 0.0338, 0.7659], ["O", 0.1262, 0.5358, 0.8305], ["O", 0.4069, 0.2746, 0.7808], ["O", 0.8302, 0.1693, 0.9614], ["Si", 0.7963, 0.5409, 0.8927], ["O", 0.7071, 0.3711, 0.7691], ["Zr", 0.1932, 0.6604, 0.9329], ["O", 0.4455, 0.493, 0.9028], ["Si", 0.0574, 0.7645, 0.7881], ["O", 0.1515, 0.3019, 0.8432], ["O", 0.0054, 0.4973, 0.9592], ["O", 0.3397, 0.6911, 0.6657], ["Si", 0.2898, 0.6473, 0.8287], ["O", 0.3682, 0.6664, 0.7973], ["Zr", 0.1629, 0.5181, 0.6869], ["Zr", 0.0185, 0.2333, 0.744], ["O", 0.948, 0.6716, 0.8846], ["O", 0.6621, 0.8316, 0.6632], ["Zr", 0.9986, 0.3381, 0.8179], ["O", 0.52, 0.0611, 0.7174], ["O", 0.5495, 0.0646, 0.8629], ["O", 0.6438, 0.6006, 0.7776], ["O", 0.1492, 0.3338, 0.9611], ["Si", 0.946, 0.019, 0.8011], ["Zr", 0.0125, 0.7861, 0.6906], ["Zr", 0.9318, 0.3379, 0.9272], ["O", 0.374, 0.2617, 0.8498], ["Si", 0.7384, 0.257, 0.785], ["O", 0.5324, 0.5265, 0.6647], ["Zr", 0.3506, 0.8946, 0.6933], ["Zr", 0.6776, 0.1867, 0.6887], ["O", 0.5226, 0.9961, 0.9594], ["O", 0.2374, 0.9919, 0.8693], ["O", 0.8417, 0.6483, 0.6636], ["O", 0.772, 0.2898, 0.8206], ["O", 0.6287, 0.8744, 0.8394], ["O", 0.5186, 0.5141, 0.9617]]}, "structure_after_r2scan": {"lattice_angstrom": [[9.567, 5.524, 0.0], [-9.567, 5.524, 0.0], [0.0, 0.0, 45.132]], "sites_fractional": [["Ga", 0.9992, 0.4965, 0.6206], ["Ga", 0.17, 0.8338, 0.6207], ["Ga", 0.9997, 0.9937, 0.6217], ["Ga", 0.1675, 0.3342, 0.6222], ["Ga", 0.3349, 0.6701, 0.6226], ["Ga", 0.331, 0.1694, 0.624], ["Ga", 0.5036, 0.5029, 0.6232], ["Ga", 0.6667, 0.8325, 0.6221], ["Ga", 0.4995, 0.0021, 0.6215], ["Ga", 0.6639, 0.3323, 0.62], ["Ga", 0.8351, 0.6652, 0.6215], ["Ga", 0.8321, 0.1643, 0.6212], ["N", 0.1683, 0.6661, 0.6073], ["N", 0.3341, 0.0047, 0.6078], ["N", 0.1634, 0.165, 0.6082], ["N", 0.3371, 0.5038, 0.6084], ["N", 0.5006, 0.8353, 0.6079], ["N", 0.4972, 0.3344, 0.6078], ["N", 0.6698, 0.6677, 0.6077], ["N", 0.8338, 0.9982, 0.6077], ["N", 0.6667, 0.1665, 0.6071], ["N", 0.833, 0.4982, 0.6071], ["N", 0.0016, 0.8297, 0.607], ["N", 0.9992, 0.3289, 0.6071], ["Ga", 0.1674, 0.6667, 0.5642], ["Ga", 0.3336, 0.0015, 0.5646], ["Ga", 0.1663, 0.1665, 0.5649], ["Ga", 0.3343, 0.5009, 0.5649], ["Ga", 0.5, 0.8335, 0.5646], ["Ga", 0.4988, 0.3335, 0.5646], ["Ga", 0.667, 0.6666, 0.5645], ["Ga", 0.8335, 0.9997, 0.5645], ["Ga", 0.6667, 0.1665, 0.564], ["Ga", 0.8335, 0.5001, 0.564], ["Ga", 0.0001, 0.8327, 0.5641], ["Ga", 0.0001, 0.3323, 0.5642], ["N", 0.0, 0.5, 0.55], ["N", 0.1667, 0.8333, 0.55], ["N", 0.0, 0.0, 0.55], ["N", 0.1667, 0.3333, 0.55], ["N", 0.3333, 0.6667, 0.55], ["N", 0.3333, 0.1667, 0.55], ["N", 0.5, 0.5, 0.55], ["N", 0.6667, 0.8333, 0.55], ["N", 0.5, 0.0, 0.55], ["N", 0.6667, 0.3333, 0.55], ["N", 0.8333, 0.6667, 0.55], ["N", 0.8333, 0.1667, 0.55], ["Ga", 0.0, 0.5, 0.5066], ["Ga", 0.1667, 0.8333, 0.5066], ["Ga", 0.0, 0.0, 0.5066], ["Ga", 0.1667, 0.3333, 0.5066], ["Ga", 0.3333, 0.6667, 0.5066], ["Ga", 0.3333, 0.1667, 0.5066], ["Ga", 0.5, 0.5, 0.5066], ["Ga", 0.6667, 0.8333, 0.5066], ["Ga", 0.5, 0.0, 0.5066], ["Ga", 0.6667, 0.3333, 0.5066], ["Ga", 0.8333, 0.6667, 0.5066], ["Ga", 0.8333, 0.1667, 0.5066], ["N", 0.1667, 0.6667, 0.4924], ["N", 0.3333, 1.0, 0.4924], ["N", 0.1667, 0.1667, 0.4924], ["N", 0.3333, 0.5, 0.4924], ["N", 0.5, 0.8333, 0.4924], ["N", 0.5, 0.3333, 0.4924], ["N", 0.6667, 0.6667, 0.4924], ["N", 0.8333, 1.0, 0.4924], ["N", 0.6667, 0.1667, 0.4924], ["N", 0.8333, 0.5, 0.4924], ["N", 0.0, 0.8333, 0.4924], ["N", 1.0, 0.3333, 0.4924], ["Ga", 0.1667, 0.6667, 0.449], ["Ga", 0.3333, 1.0, 0.449], ["Ga", 0.1667, 0.1667, 0.449], ["Ga", 0.3333, 0.5, 0.449], ["Ga", 0.5, 0.8333, 0.449], ["Ga", 0.5, 0.3333, 0.449], ["Ga", 0.6667, 0.6667, 0.449], ["Ga", 0.8333, 1.0, 0.449], ["Ga", 0.6667, 0.1667, 0.449], ["Ga", 0.8333, 0.5, 0.449], ["Ga", 0.0, 0.8333, 0.449], ["Ga", 1.0, 0.3333, 0.449], ["N", 0.0, 0.5, 0.4349], ["N", 0.1667, 0.8333, 0.4349], ["N", 0.0, 0.0, 0.4349], ["N", 0.1667, 0.3333, 0.4349], ["N", 0.3333, 0.6667, 0.4349], ["N", 0.3333, 0.1667, 0.4349], ["N", 0.5, 0.5, 0.4349], ["N", 0.6667, 0.8333, 0.4349], ["N", 0.5, 0.0, 0.4349], ["N", 0.6667, 0.3333, 0.4349], ["N", 0.8333, 0.6667, 0.4349], ["N", 0.8333, 0.1667, 0.4349], ["Ga", 0.0, 0.5, 0.3915], ["Ga", 0.1667, 0.8333, 0.3915], ["Ga", 0.0, 0.0, 0.3915], ["Ga", 0.1667, 0.3333, 0.3915], ["Ga", 0.3333, 0.6667, 0.3915], ["Ga", 0.3333, 0.1667, 0.3915], ["Ga", 0.5, 0.5, 0.3915], ["Ga", 0.6667, 0.8333, 0.3915], ["Ga", 0.5, 0.0, 0.3915], ["Ga", 0.6667, 0.3333, 0.3915], ["Ga", 0.8333, 0.6667, 0.3915], ["Ga", 0.8333, 0.1667, 0.3915], ["N", 0.1667, 0.6667, 0.3773], ["N", 0.3333, 1.0, 0.3773], ["N", 0.1667, 0.1667, 0.3773], ["N", 0.3333, 0.5, 0.3773], ["N", 0.5, 0.8333, 0.3773], ["N", 0.5, 0.3333, 0.3773], ["N", 0.6667, 0.6667, 0.3773], ["N", 0.8333, 1.0, 0.3773], ["N", 0.6667, 0.1667, 0.3773], ["N", 0.8333, 0.5, 0.3773], ["N", 0.0, 0.8333, 0.3773], ["N", 1.0, 0.3333, 0.3773], ["H", 0.3333, 1.0, 0.3547], ["H", 0.1667, 0.1667, 0.3547], ["H", 0.3333, 0.5, 0.3547], ["H", 0.5, 0.8333, 0.3547], ["H", 0.6667, 0.6667, 0.3547], ["H", 0.6667, 0.1667, 0.3547], ["H", 0.8333, 0.5, 0.3547], ["H", 0.0, 0.8333, 0.3547], ["H", 1.0, 0.3333, 0.3547], ["Ga", 0.001, 0.5001, 0.9989], ["Ga", 0.1664, 0.8308, 0.9969], ["Ga", 0.0005, 0.0008, 0.0002], ["Ga", 0.1634, 0.3347, 0.0005], ["Ga", 0.3342, 0.6667, 0.9987], ["Ga", 0.3334, 0.1727, 0.9981], ["Ga", 0.4996, 0.4994, 0.0014], ["Ga", 0.6668, 0.8336, 0.9994], ["Ga", 0.4993, 0.0011, 0.9989], ["Ga", 0.6649, 0.331, 0.0002], ["Ga", 0.8343, 0.6668, 0.0069], ["Ga", 0.8337, 0.1684, 0.0012], ["N", 0.1686, 0.6659, 0.0136], ["N", 0.3311, 0.0023, 0.0119], ["N", 0.1672, 0.1686, 0.0145], ["N", 0.3336, 0.5014, 0.0139], ["N", 0.4991, 0.8325, 0.0136], ["N", 0.4998, 0.334, 0.0147], ["N", 0.6674, 0.6682, 0.0146], ["N", 0.8325, 0.9986, 0.0141], ["N", 0.6651, 0.1664, 0.0147], ["N", 0.8335, 0.4992, 0.014], ["N", 0.0022, 0.8335, 0.014], ["N", 0.9982, 0.335, 0.0151], ["Ga", 0.1673, 0.6666, 0.0568], ["Ga", 0.3331, 0.0007, 0.0561], ["Ga", 0.1676, 0.1675, 0.0573], ["Ga", 0.3326, 0.5004, 0.0573], ["Ga", 0.4993, 0.8332, 0.0569], ["Ga", 0.4993, 0.3325, 0.0575], ["Ga", 0.6655, 0.6673, 0.0584], ["Ga", 0.8333, 0.9999, 0.0573], ["Ga", 0.6661, 0.1661, 0.0575], ["Ga", 0.8336, 0.498, 0.058], ["Ga", 0.0026, 0.8353, 0.0579], ["Ga", 0.9999, 0.3336, 0.0577], ["N", 0.0, 0.5, 0.0717], ["N", 0.1667, 0.8333, 0.0717], ["N", 0.0, 0.0, 0.0717], ["N", 0.1667, 0.3333, 0.0717], ["N", 0.3333, 0.6667, 0.0717], ["N", 0.3333, 0.1667, 0.0717], ["N", 0.5, 0.5, 0.0717], ["N", 0.6667, 0.8333, 0.0717], ["N", 0.5, 0.0, 0.0717], ["N", 0.6667, 0.3333, 0.0717], ["N", 0.8333, 0.6667, 0.0717], ["N", 0.8333, 0.1667, 0.0717], ["Ga", 0.0, 0.5, 0.1151], ["Ga", 0.1667, 0.8333, 0.1151], ["Ga", 0.0, 0.0, 0.1151], ["Ga", 0.1667, 0.3333, 0.1151], ["Ga", 0.3333, 0.6667, 0.1151], ["Ga", 0.3333, 0.1667, 0.1151], ["Ga", 0.5, 0.5, 0.1151], ["Ga", 0.6667, 0.8333, 0.1151], ["Ga", 0.5, 0.0, 0.1151], ["Ga", 0.6667, 0.3333, 0.1151], ["Ga", 0.8333, 0.6667, 0.1151], ["Ga", 0.8333, 0.1667, 0.1151], ["N", 0.1667, 0.6667, 0.1293], ["N", 0.3333, 1.0, 0.1293], ["N", 0.1667, 0.1667, 0.1293], ["N", 0.3333, 0.5, 0.1293], ["N", 0.5, 0.8333, 0.1293], ["N", 0.5, 0.3333, 0.1293], ["N", 0.6667, 0.6667, 0.1293], ["N", 0.8333, 1.0, 0.1293], ["N", 0.6667, 0.1667, 0.1293], ["N", 0.8333, 0.5, 0.1293], ["N", 0.0, 0.8333, 0.1293], ["N", 1.0, 0.3333, 0.1293], ["Ga", 0.1667, 0.6667, 0.1726], ["Ga", 0.3333, 1.0, 0.1726], ["Ga", 0.1667, 0.1667, 0.1726], ["Ga", 0.3333, 0.5, 0.1726], ["Ga", 0.5, 0.8333, 0.1726], ["Ga", 0.5, 0.3333, 0.1726], ["Ga", 0.6667, 0.6667, 0.1726], ["Ga", 0.8333, 1.0, 0.1726], ["Ga", 0.6667, 0.1667, 0.1726], ["Ga", 0.8333, 0.5, 0.1726], ["Ga", 0.0, 0.8333, 0.1726], ["Ga", 1.0, 0.3333, 0.1726], ["N", 0.0, 0.5, 0.1868], ["N", 0.1667, 0.8333, 0.1868], ["N", 0.0, 0.0, 0.1868], ["N", 0.1667, 0.3333, 0.1868], ["N", 0.3333, 0.6667, 0.1868], ["N", 0.3333, 0.1667, 0.1868], ["N", 0.5, 0.5, 0.1868], ["N", 0.6667, 0.8333, 0.1868], ["N", 0.5, 0.0, 0.1868], ["N", 0.6667, 0.3333, 0.1868], ["N", 0.8333, 0.6667, 0.1868], ["N", 0.8333, 0.1667, 0.1868], ["Ga", 0.0, 0.5, 0.2302], ["Ga", 0.1667, 0.8333, 0.2302], ["Ga", 0.0, 0.0, 0.2302], ["Ga", 0.1667, 0.3333, 0.2302], ["Ga", 0.3333, 0.6667, 0.2302], ["Ga", 0.3333, 0.1667, 0.2302], ["Ga", 0.5, 0.5, 0.2302], ["Ga", 0.6667, 0.8333, 0.2302], ["Ga", 0.5, 0.0, 0.2302], ["Ga", 0.6667, 0.3333, 0.2302], ["Ga", 0.8333, 0.6667, 0.2302], ["Ga", 0.8333, 0.1667, 0.2302], ["N", 0.1667, 0.6667, 0.2444], ["N", 0.3333, 1.0, 0.2444], ["N", 0.1667, 0.1667, 0.2444], ["N", 0.3333, 0.5, 0.2444], ["N", 0.5, 0.8333, 0.2444], ["N", 0.5, 0.3333, 0.2444], ["N", 0.6667, 0.6667, 0.2444], ["N", 0.8333, 1.0, 0.2444], ["N", 0.6667, 0.1667, 0.2444], ["N", 0.8333, 0.5, 0.2444], ["N", 0.0, 0.8333, 0.2444], ["N", 1.0, 0.3333, 0.2444], ["H", 0.3333, 1.0, 0.267], ["H", 0.1667, 0.1667, 0.267], ["H", 0.3333, 0.5, 0.267], ["H", 0.5, 0.8333, 0.267], ["H", 0.6667, 0.6667, 0.267], ["H", 0.6667, 0.1667, 0.267], ["H", 0.8333, 0.5, 0.267], ["H", 0.0, 0.8333, 0.267], ["H", 1.0, 0.3333, 0.267], ["Zr", 0.531, 0.3664, 0.9347], ["O", 0.4586, 0.2334, 0.899], ["O", 0.6537, 0.3263, 0.661], ["O", 0.0343, 0.1761, 0.701], ["Zr", 0.0086, 0.1603, 0.8698], ["O", 0.0141, 0.482, 0.66], ["O", 0.4391, 0.7992, 0.7173], ["O", 0.8392, 0.8641, 0.8152], ["Zr", 0.667, 0.0056, 0.9367], ["Zr", 0.5175, 0.6843, 0.6932], ["Zr", 0.1361, 0.7918, 0.8612], ["O", 0.014, 0.6087, 0.7749], ["O", 0.0411, 0.7624, 0.823], ["Si", 0.7649, 0.8494, 0.8477], ["Zr", 0.9427, 0.5126, 0.7363], ["O", 0.2005, 0.8897, 0.7744], ["O", 0.6355, 0.8256, 0.7711], ["O", 0.5522, 0.8302, 0.9062], ["Zr", 0.6818, 0.4912, 0.6894], ["O", 0.0544, 0.4159, 0.7246], ["O", 0.6198, 0.6063, 0.72], ["O", 0.1047, 0.4818, 0.9093], ["O", 0.9184, 0.1182, 0.822], ["O", 0.3024, 0.8037, 0.8357], ["Zr", 0.7672, 0.765, 0.7475], ["O", 0.9879, 0.1842, 0.9136], ["O", 0.193, 0.1701, 0.8934], ["O", 0.2701, 0.7735, 0.8939], ["O", 0.1922, 0.367, 0.6623], ["O", 0.3402, 0.6566, 0.9554], ["O", 0.6509, 0.3353, 0.9602], ["O", 0.8018, 0.1344, 0.6624], ["Zr", 0.2816, 0.2914, 0.6951], ["O", 0.7855, 0.1199, 0.7212], ["O", 0.8994, 0.3043, 0.7726], ["O", 0.196, 0.1973, 0.7388], ["O", 0.1801, 0.8376, 0.6616], ["O", 0.6988, 0.4408, 0.8615], ["O", 0.4008, 0.655, 0.8502], ["Zr", 0.5564, 0.4094, 0.7557], ["O", 0.7005, 0.863, 0.717], ["Zr", 0.8567, 0.0033, 0.6876], ["Zr", 0.5532, 0.6894, 0.8064], ["Zr", 0.5247, 0.4773, 0.862], ["O", 0.9502, 0.8079, 0.7708], ["O", 0.9167, 0.278, 0.8629], ["O", 0.6555, 0.8222, 0.9582], ["Zr", 0.1263, 0.9919, 0.7495], ["O", 0.8171, 0.4007, 0.903], ["O", 0.3363, 0.499, 0.7066], ["O", 0.1353, 0.3242, 0.7849], ["Zr", 0.271, 0.283, 0.8086], ["O", 0.6326, 0.0951, 0.7763], ["O", 0.854, 0.6302, 0.7209], ["Zr", 0.6094, 0.9631, 0.7429], ["O", 0.8767, 0.9465, 0.8718], ["O", 0.7307, 0.1482, 0.9054], ["O", 0.1566, 0.7923, 0.958], ["Zr", 0.1404, 0.173, 0.9386], ["O", 0.4503, 0.4802, 0.8213], ["Si", 0.3203, 0.157, 0.8776], ["Zr", 0.717, 0.2461, 0.8661], ["O", 0.1158, 0.0689, 0.8019], ["O", 0.6926, 0.5469, 0.9115], ["O", 0.0219, 0.0054, 0.9603], ["O", 0.6736, 0.6785, 0.8514], ["O", 0.0999, 0.6611, 0.708], ["O", 0.4963, 0.0157, 0.6626], ["O", 0.9711, 0.9461, 0.6617], ["Zr", 0.4686, 0.8608, 0.8674], ["O", 0.3119, 0.1889, 0.6638], ["O", 0.9506, 0.8992, 0.7183], ["O", 0.3391, 0.2202, 0.9575], ["O", 0.7657, 0.3721, 0.7108], ["O", 0.207, 0.9424, 0.714], ["O", 0.4891, 0.3426, 0.7138], ["Zr", 0.4999, 0.655, 0.9319], ["O", 0.9217, 0.0311, 0.7656], ["O", 0.126, 0.5384, 0.8288], ["O", 0.4049, 0.2792, 0.7794], ["O", 0.826, 0.1648, 0.9608], ["Si", 0.8028, 0.5309, 0.8905], ["O", 0.7063, 0.3688, 0.7688], ["Zr", 0.1774, 0.66, 0.9316], ["O", 0.4444, 0.4999, 0.9017], ["Si", 0.0556, 0.762, 0.7874], ["O", 0.1532, 0.3037, 0.8426], ["O", 0.9984, 0.4944, 0.9585], ["O", 0.3418, 0.6887, 0.665], ["Si", 0.2883, 0.6524, 0.826], ["O", 0.3664, 0.6625, 0.795], ["Zr", 0.1654, 0.5177, 0.6866], ["Zr", 0.0171, 0.2326, 0.7434], ["O", 0.9558, 0.6648, 0.885], ["O", 0.6627, 0.8298, 0.6629], ["Zr", 0.0009, 0.338, 0.8169], ["O", 0.5183, 0.0591, 0.7172], ["O", 0.5478, 0.0639, 0.8607], ["O", 0.6394, 0.5994, 0.7776], ["O", 0.1433, 0.3277, 0.9604], ["Si", 0.9488, 0.018, 0.8009], ["Zr", 0.0129, 0.7884, 0.6903], ["Zr", 0.9338, 0.3316, 0.9269], ["O", 0.3757, 0.2596, 0.8489], ["Si", 0.7385, 0.2548, 0.7843], ["O", 0.5359, 0.5268, 0.6642], ["Zr", 0.3483, 0.8939, 0.6934], ["Zr", 0.676, 0.1847, 0.6887], ["O", 0.5165, 0.9987, 0.9588], ["O", 0.2435, 0.9939, 0.8693], ["O", 0.8438, 0.6482, 0.6629], ["O", 0.7752, 0.286, 0.8197], ["O", 0.6358, 0.8767, 0.8398], ["O", 0.5164, 0.518, 0.9606]]}, "definitions": "The barrier for holes is the channel's valence edge less the insulator's, and that for electrons is the insulator's conduction edge less the channel's. By our own rule, the glass's valence edge passes over one filled level for every 20 anions, which in oxides usually puts it 0.2 to 0.7 eV under the highest, and with nitrogen can put it further. Its conduction edge passes over up to as many empty levels that are spread over fewer than ten atoms.", "run_times": ["r²SCAN and HSE06 on the channel's crystal (4 atoms): 11 s on 16 vCPUs (Intel Xeon).", "melt, quench and vibrations of the glass with PET-MAD, 6 runs (105 atoms): 1,976 to 2,163 s each on 4 vCPUs (AMD EPYC).", "r²SCAN relaxation of the glass in the DFT code, 6 runs (105 atoms): 172 to 545 s each on 16 vCPUs (AMD EPYC, Intel Xeon).", "levels of the glass in the DFT code, once with HSE06 and twice with dielectric-dependent PBE0, 6 runs (105 atoms): 219 to 463 s each on 16 vCPUs (AMD EPYC, Intel Xeon).", "melt and quench of the insulator on the channel with PET-MAD, 10 runs (282 atoms): 1,074 to 4,193 s each on 16 vCPUs (AMD EPYC, Intel Xeon).", "r²SCAN relaxation of the stack in the DFT code, 10 runs (372 atoms): 355 to 721 s each on 16 vCPUs (AMD EPYC, Intel Xeon)."]}